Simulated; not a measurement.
{"material": "Ru(0001) on PdCoO₂(01−12) (delafossite structure)", "family": "metal films on metallic oxides", "design": {"metal": "Ru(0001)", "substrate": "PdCoO2(01-12)"}, "interface": "Ru(0001) on PdCoO₂(01−12) (delafossite structure)", "metal_structure": "hcp", "model": "A clean film on a clean face, at 0 K. It is strained to a common cell with at least six of its atoms to a layer, and never to a smaller one or a multiple of that, even where the two lattices match, so it usually meets the face at many different sites. The work of adhesion is the work to part them, or twice the metal's surface energy if that is less. The contact angle follows from it by the Young–Dupré equation.", "method": "r²SCAN+rVV10 with PAW at 450 eV, in the DFT code. The learned potential PET-MAD searched for the face's reconstruction and the film's placing, and DFT relaxed the lowest that it found, with the ceramic's lower half held and the film's outer layers rigid. There is no dipole correction. Each material's crystal and surface energy, and an insulator's band edges, were calculated once beforehand, and aren't among this design's timed runs.", "check_against_measurements": {"summary": "No measurement of wetting was found for these crystals, so the values are unchecked. On insulating oxides and halides, the same method's changes were 0.73 J/m² off, against 0.84 for predicting none.", "properties": {}}, "known_limit": "The work to part is the strained film's, while the metal's surface energy is the unstrained one. The contact angle, the cap on the work of adhesion and any interface energy therefore mix the two, and may be biased where the strain changes the film's area by over 5%, as it does in this cell. The size of that bias wasn't calculated. There is no Hubbard U, and no spin unless the metal is a magnet, so the oxide's metal ions at the cut face may be poorly described.", "work_of_adhesion_J_per_m2": 2.72, "work_to_part_J_per_m2": 2.72, "work_to_part_before_sides_relax_J_per_m2": 3.01, "work_to_part_by_PET_MAD_J_per_m2": 2.11, "contact_angle_degrees": 99, "metal_surface_energy_J_per_m2": 3.24, "ceramic_surface_energy_mean_of_both_faces_J_per_m2": 1.72, "first_layer_above_highest_ceramic_atom_angstrom": 1.9, "first_layer_to_nearest_ceramic_atom": {"Ru–O": {"least_angstrom": 2.03, "mean_angstrom": 2.65}, "Ru–Co": {"least_angstrom": 2.47, "mean_angstrom": 3.09}, "Ru–Pd": {"least_angstrom": 2.61, "mean_angstrom": 3.13}}, "in_the_top_angstrom_of_a_cell_of_the_bare_face": "2 O, 1 Co and 1 Pd", "area_angstrom2": 69.0, "film_principal_strains": [-0.0326, -0.0561], "angle_as_laid_between_film_shortest_in_plane_bond_and_face_shortest_repeat_degrees": 23.5, "k_mesh": [4, 3, 1], "crystals": ["PdCoO₂ is indexed in R-3m, with a = 2.814 Å, c = 17.721 Å, as DFT relaxed it. It started from the Materials Project's entry mp-18919, which PET-MAD relaxed first."], "structure_relaxed_by_PET_MAD": {"cell_angstrom": [[2.814, 6.126, 0.0], [-8.441, 6.126, 0.0], [0.0, 0.0, 27.529]], "elements": ["O", "O", "O", "O", "Co", "Co", "Co", "Co", "Pd", "Pd", "Pd", "Pd", "O", "O", "O", "O", "O", "O", "O", "O", "Co", "Co", "Co", "Co", "Pd", "Pd", "Pd", "Pd", "O", "O", "O", "O", "O", "O", "O", "O", "Co", "Co", "Co", "Co", "Pd", "Pd", "Pd", "Pd", "O", "O", "O", "O", "O", "O", "O", "O", "Co", "Co", "Co", "Co", "Pd", "Pd", "Pd", "Pd", "O", "O", "O", "O", "Ru", "Ru", "Ru", "Ru", "Ru", "Ru", "Ru", "Ru", "Ru", "Ru", "Ru", "Ru", "Ru", "Ru", "Ru", "Ru", "Ru", "Ru", "Ru", "Ru", "Ru", "Ru", "Ru", "Ru", "Ru", "Ru", "Ru", "Ru", "Ru", "Ru", "Ru", "Ru", "Ru", "Ru", "Ru", "Ru", "Ru", "Ru", "Ru", "Ru", "Ru", "Ru", "Ru", "Ru", "Ru", "Ru", "Ru", "Ru"], "positions_angstrom": [[-5.628, 9.313, 5.5], [-2.814, 9.313, 5.5], [-0.0, 3.186, 5.5], [-2.814, 3.186, 5.5], [-4.221, 10.366, 6.032], [-4.221, 4.24, 6.032], [1.406, 4.24, 6.032], [-1.407, 4.24, 6.032], [-5.628, 7.431, 6.061], [-2.814, 7.431, 6.061], [-0.001, 1.305, 6.061], [-0.001, 7.431, 6.061], [-5.628, 11.585, 6.496], [-5.628, 5.458, 6.496], [-0.0, 5.458, 6.496], [-2.814, 5.458, 6.496], [-4.221, 9.984, 7.834], [-4.221, 3.857, 7.834], [1.407, 3.857, 7.834], [-1.407, 3.857, 7.834], [-5.628, 11.128, 8.335], [-5.628, 5.002, 8.335], [-0.0, 5.002, 8.335], [-2.814, 5.002, 8.335], [-4.221, 8.062, 8.358], [-1.407, 8.062, 8.358], [-7.035, 8.062, 8.358], [-1.407, 1.936, 8.358], [-4.221, 6.143, 8.875], [-1.407, 6.143, 8.875], [-7.034, 6.143, 8.875], [1.407, 6.143, 8.875], [-5.628, 10.646, 10.168], [-5.618, 4.529, 10.176], [-0.007, 4.527, 10.178], [-2.808, 4.535, 10.183], [-7.034, 5.655, 10.706], [-4.213, 5.671, 10.72], [1.402, 5.658, 10.708], [-1.408, 5.678, 10.727], [-5.624, 8.715, 10.691], [-2.802, 8.728, 10.692], [-0.007, 2.595, 10.695], [-2.81, 2.605, 10.716], [-5.628, 6.794, 11.247], [-2.811, 6.822, 11.238], [-0.003, 0.665, 11.233], [0.008, 6.807, 11.264], [-7.039, 5.151, 12.528], [-4.204, 5.2, 12.57], [1.406, 5.163, 12.538], [-1.408, 5.227, 12.583], [-5.648, 6.28, 13.11], [-2.817, 6.332, 13.153], [-0.002, 0.156, 13.088], [0.039, 6.316, 13.139], [-4.223, 9.362, 13.051], [-4.221, 3.271, 13.106], [1.406, 3.228, 13.032], [-1.395, 3.302, 13.072], [-4.287, 7.437, 13.615], [-1.362, 7.437, 13.648], [-7.061, 7.392, 13.557], [-1.343, 1.357, 13.575], [-4.496, 12.716, 15.41], [-4.768, 10.14, 15.581], [-2.089, 13.708, 15.572], [-6.66, 14.213, 15.514], [-6.86, 11.648, 15.528], [-4.277, 15.262, 15.635], [-8.721, 15.773, 15.572], [-9.039, 13.187, 15.529], [-6.362, 16.76, 15.557], [-10.847, 17.25, 15.489], [-11.062, 14.767, 15.628], [-8.508, 18.266, 15.626], [-5.152, 14.012, 17.662], [-5.376, 11.489, 17.69], [-2.796, 15.047, 17.701], [-7.243, 15.561, 17.695], [-7.49, 13.01, 17.654], [-4.905, 16.588, 17.699], [-9.372, 17.087, 17.717], [-9.59, 14.546, 17.708], [-7.011, 18.114, 17.694], [-3.038, 12.496, 17.642], [-11.717, 16.086, 17.686], [-9.134, 19.646, 17.719], [-4.512, 12.679, 19.901], [-4.746, 10.126, 19.901], [-2.167, 13.7, 19.901], [-6.622, 14.21, 19.901], [-6.856, 11.658, 19.901], [-4.277, 15.231, 19.901], [-8.732, 15.742, 19.901], [-8.967, 13.189, 19.901], [-6.387, 16.763, 19.901], [-10.842, 17.274, 19.901], [-11.077, 14.721, 19.901], [-8.498, 18.294, 19.901], [-5.137, 14.04, 22.028], [-5.371, 11.487, 22.028], [-2.792, 15.061, 22.028], [-7.247, 15.572, 22.028], [-7.482, 13.019, 22.028], [-4.902, 16.593, 22.028], [-9.357, 17.103, 22.028], [-9.592, 14.551, 22.028], [-7.013, 18.124, 22.028], [-3.027, 12.508, 22.028], [-11.702, 16.082, 22.028], [-9.123, 19.656, 22.028]]}, "structure_relaxed_by_DFT": {"cell_angstrom": [[2.814, 6.126, 0.0], [-8.441, 6.126, 0.0], [0.0, 0.0, 27.529]], "elements": ["O", "O", "O", "O", "Co", "Co", "Co", "Co", "Pd", "Pd", "Pd", "Pd", "O", "O", "O", "O", "O", "O", "O", "O", "Co", "Co", "Co", "Co", "Pd", "Pd", "Pd", "Pd", "O", "O", "O", "O", "O", "O", "O", "O", "Co", "Co", "Co", "Co", "Pd", "Pd", "Pd", "Pd", "O", "O", "O", "O", "O", "O", "O", "O", "Co", "Co", "Co", "Co", "Pd", "Pd", "Pd", "Pd", "O", "O", "O", "O", "Ru", "Ru", "Ru", "Ru", "Ru", "Ru", "Ru", "Ru", "Ru", "Ru", "Ru", "Ru", "Ru", "Ru", "Ru", "Ru", "Ru", "Ru", "Ru", "Ru", "Ru", "Ru", "Ru", "Ru", "Ru", "Ru", "Ru", "Ru", "Ru", "Ru", "Ru", "Ru", "Ru", "Ru", "Ru", "Ru", "Ru", "Ru", "Ru", "Ru", "Ru", "Ru", "Ru", "Ru", "Ru", "Ru", "Ru", "Ru"], "positions_angstrom": [[-5.628, 9.313, 5.5], [-2.814, 9.313, 5.5], [-0.0, 3.186, 5.5], [-2.814, 3.186, 5.5], [-4.221, 10.366, 6.032], [-4.221, 4.24, 6.032], [1.406, 4.24, 6.032], [-1.407, 4.24, 6.032], [-5.628, 7.431, 6.061], [-2.814, 7.431, 6.061], [-0.001, 1.305, 6.061], [-0.001, 7.431, 6.061], [-5.628, 11.585, 6.496], [-5.628, 5.458, 6.496], [-0.0, 5.458, 6.496], [-2.814, 5.458, 6.496], [-4.221, 9.984, 7.834], [-4.221, 3.857, 7.834], [1.407, 3.857, 7.834], [-1.407, 3.857, 7.834], [-5.628, 11.128, 8.335], [-5.628, 5.002, 8.335], [-0.0, 5.002, 8.335], [-2.814, 5.002, 8.335], [-4.221, 8.062, 8.358], [-1.407, 8.062, 8.358], [-7.035, 8.062, 8.358], [-1.407, 1.936, 8.358], [-4.221, 6.143, 8.875], [-1.407, 6.143, 8.875], [-7.034, 6.143, 8.875], [1.407, 6.143, 8.875], [-5.631, 10.635, 10.163], [-5.621, 4.518, 10.17], [-0.008, 4.517, 10.173], [-2.812, 4.524, 10.179], [-7.035, 5.648, 10.692], [-4.214, 5.663, 10.711], [1.401, 5.652, 10.698], [-1.411, 5.671, 10.716], [-5.626, 8.703, 10.677], [-2.806, 8.713, 10.672], [-0.011, 2.586, 10.678], [-2.816, 2.599, 10.709], [-5.63, 6.787, 11.222], [-2.813, 6.814, 11.216], [-0.006, 0.661, 11.203], [0.004, 6.802, 11.231], [-7.044, 5.136, 12.502], [-4.21, 5.181, 12.552], [1.4, 5.154, 12.522], [-1.408, 5.214, 12.566], [-5.652, 6.266, 13.086], [-2.825, 6.322, 13.152], [-0.001, 0.147, 13.059], [0.032, 6.31, 13.106], [-4.247, 9.34, 12.999], [-4.225, 3.25, 13.074], [1.4, 3.213, 12.992], [-1.388, 3.279, 13.025], [-4.301, 7.437, 13.589], [-1.36, 7.441, 13.628], [-7.061, 7.382, 13.534], [-1.346, 1.351, 13.541], [-4.486, 12.705, 15.386], [-4.757, 10.142, 15.54], [-2.094, 13.693, 15.56], [-6.65, 14.203, 15.492], [-6.85, 11.652, 15.544], [-4.271, 15.245, 15.594], [-8.718, 15.763, 15.533], [-9.022, 13.182, 15.516], [-6.358, 16.756, 15.515], [-10.841, 17.254, 15.488], [-11.056, 14.754, 15.597], [-8.497, 18.269, 15.604], [-5.138, 14.017, 17.66], [-5.368, 11.486, 17.661], [-2.798, 15.052, 17.671], [-7.239, 15.56, 17.656], [-7.478, 13.007, 17.639], [-4.902, 16.583, 17.641], [-9.362, 17.086, 17.672], [-9.588, 14.54, 17.678], [-7.006, 18.107, 17.663], [-3.031, 12.487, 17.64], [-11.711, 16.08, 17.646], [-9.123, 19.639, 17.696], [-4.507, 12.678, 19.841], [-4.742, 10.126, 19.841], [-2.162, 13.699, 19.841], [-6.617, 14.21, 19.841], [-6.852, 11.657, 19.841], [-4.273, 15.231, 19.841], [-8.728, 15.742, 19.841], [-8.962, 13.189, 19.841], [-6.383, 16.762, 19.841], [-10.838, 17.273, 19.841], [-11.072, 14.72, 19.841], [-8.493, 18.294, 19.841], [-5.132, 14.04, 21.969], [-5.367, 11.487, 21.969], [-2.788, 15.061, 21.969], [-7.243, 15.571, 21.969], [-7.477, 13.019, 21.969], [-4.898, 16.592, 21.969], [-9.353, 17.103, 21.969], [-9.587, 14.55, 21.969], [-7.008, 18.124, 21.969], [-3.022, 12.508, 21.969], [-11.698, 16.082, 21.969], [-9.118, 19.656, 21.969]]}, "run_times": ["search of a film's placings with PET-MAD (112 atoms): 54 s on 16 vCPUs (AMD EPYC).", "r²SCAN+rVV10 relaxation of a slab, 5 runs (48 to 112 atoms): 38 to 345 s each on 16 vCPUs (AMD EPYC, Intel Xeon)."]}